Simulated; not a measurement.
{"formula": "Pd6AlSe2", "space_group": "I4mm", "property": "phonon-limited electrical resistivity", "method": {"name": "Harmonic phonons and their coupling to the electrons by linear response in r²SCAN, without spin–orbit coupling, and then the Boltzmann equation, whose result our own script scales to the converged plasma energy", "program": "dft", "known_error": "In our tests it gave 0.35 to 1.6 times the measured resistivities of 37 compounds, and typically 0.85 times."}, "notes": ["The mesh of phonons stands for a supercell 12 Å wide. The electrons' smearing of 0.4 eV, with which the phonons were calculated, can hide a weak charge-density wave. For the sums over the Fermi surface, the phonons and their coupling were interpolated onto a much denser mesh.", "The resistivity that is given without an axis is the inverse of the conductivity's mean over directions, the mean free path is a mean too, and the plasma energy a root mean square.", "In our tests on 20 superconductors, λ in r²SCAN was typically 1.5 times the value inferred from experiment."], "caution": "Some of these results are doubtful; see the notes after them.", "values": {"resistivity_300K_microohm_cm": 80, "resistivity_by_axis_300K_microohm_cm": {"a": 65, "c": 150}, "resistivity_rise_300K_percent_per_K": 0.34, "resistivity_77K_microohm_cm": 17, "resistivity_of_8nm_wire_along_best_of_three_axes_300K_microohm_cm": 77, "current_weighted_mean_free_path_300K_nm": 3.2, "drude_lifetime_300K_fs": 7.2, "electronic_thermal_conductivity_by_wiedemann_franz_300K_W_per_m_K": 9.2, "plasma_energy_eV": 2.9, "plasma_energy_by_axis_eV": {"a": 3.2, "c": 2.1}, "root_mean_square_fermi_speed_1e6_m_per_s": 0.36, "states_of_both_spins_at_fermi_level_per_eV_per_atom": 0.42, "electron_phonon_coupling_lambda": 0.51, "transport_electron_phonon_coupling": 0.57, "phonon_energy_below_which_half_of_the_transport_coupling_lies_meV": 8.0, "phonon_energy_below_which_half_of_the_resistivity_at_77K_lies_meV": 7.3}, "structure": {"cell": {"a": 3.925, "c": 19.82}, "sites": [["Pd", "2a", 0, 0, 0], ["Pd", "2a", 0, 0, 0.2945], ["Pd", "4b", 0, 0.5, 0.0952], ["Pd", "4b", 0, 0.5, 0.4047], ["Al", "2a", 0, 0, 0.4981], ["Se", "2a", 0, 0, 0.1722], ["Se", "2a", 0, 0, 0.8176]], "relaxed_in": "r²SCAN", "starting_structure": "a calculated one, made by putting other elements into a structure from the Materials Project or the Crystallography Open Database and relaxing it with the learned potential PET-OMat"}, "ground_state": {"method": "r²SCAN", "program": "dft", "energy_above_hull_meV_per_atom": 28, "magnetic_order": "none"}, "notes_on_the_results": {"notes": ["The density of states is averaged over much less than 0.1 eV, and a mean over that range differs from it.", "In μΩ cm, the resistivity is 1207 times the transport coupling, λ_tr, over the square of the plasma energy in eV, times 0.98 for how fully 300 K excites the phonons, and times 1.01 for the rest: the current favours the states that scatter least, and the bands change within kT of the Fermi level. The rise with temperature and the value at 77 K are by Ziman's formula, which at 77 K lay 10 to 80% above the full Boltzmann equation in our tests.", "The wire is a square one along a, the best of three directions at right angles, whose walls scatter every electron diffusely. Wires in other directions may differ: in our two tests on cubic metals, they gave up to 7% more in NiAl, and about twice as much in ReO₃.", "The mean free path isn't scaled to the converged plasma energy, and its convergence with the mesh for the Fermi surface wasn't checked. With an eighth of the points on the mesh for the Fermi surface, the resistivity comes out within 1%, and the wire's differs by 1%. The full mesh's density of states is within 3% of the converged one. The phonons' own mesh wasn't refined. The phonons were calculated directly at none of the wavevectors that would double the primitive cell, so an instability there could be missed."]}, "run_times": {"this_property": ["r²SCAN single point, 2 runs (9 atoms): 14 s (64 k-points) and 18 s (675 k-points) on 4 vCPUs (Intel Xeon).", "r²SCAN relaxation (9 atoms, 256 k-points, 2 steps): 3 s on one H100 GPU.", "r²SCAN DFPT electron–phonon coupling with its ground state, Boltzmann resistivity and Eliashberg equations (9 atoms, 243 k-points, 9-point q-mesh, 4,608-point fine k- and q-mesh): 32 min on 60 vCPUs (Intel Xeon).", "Together these used 32 vCPU-hours and 3 s of an H100."]}}